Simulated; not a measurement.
{"formula": "Mg3NiAl3Ge2", "space_group": "P-62m", "property": "electric field gradients and quadrupole couplings", "method": {"name": "r²SCAN", "program": "our DFT code", "known_error": "In our tests on 74 crystals, 83 quadrupole couplings of various elements lay typically 10% from the measured ones, and within 25% four times in five, though small ones can be far off."}, "notes": ["The gradients are for atoms at rest. Vzz is the tensor's principal value of largest size. A coupling is the size of eQVzz/h, for the isotope's tabulated quadrupole moment Q (Stone, IAEA, INDC(NDS)-0833, 2021).", "The gradient at Ni is less sure than the known error says. In our repeats of gradients over 0.3 × 10²¹ V/m² that passed our other checks, our DFT code's and VASP's sizes differed by over a quarter at 17 of 48 sites of Ni and 12 of 44 of Ir, against 4% of all others."], "caution": "Some of these results are doubtful; see the notes after them.", "structure": {"cell": {"a": 6.709, "c": 3.88}, "sites": [["Mg", "3f", 0.3938, 0, 0], ["Ni", "1a", 0, 0, 0], ["Al", "3g", 0.7641, 0, 0.5], ["Ge", "2d", "1/3", "2/3", 0.5]], "relaxed_in": "r²SCAN", "starting_structure": "a calculated one from the Alexandria database"}, "values": {"sites": {"Mg": {"Vzz_1e21_V_per_m2": -0.72, "asymmetry": 0.08, "isotope": "25Mg", "quadrupole_coupling_size_MHz": 3.48, "highest_NQR_line_MHz": 1.04}, "Ni": {"Vzz_1e21_V_per_m2": 3.74, "asymmetry": 0.0, "isotope": "61Ni", "quadrupole_coupling_size_MHz": 14.6, "highest_NQR_line_MHz": 7.32}, "Al": {"Vzz_1e21_V_per_m2": -1.2, "asymmetry": 0.96, "Vzz_axis": "along c", "isotope": "27Al", "quadrupole_coupling_size_MHz": 4.26, "highest_NQR_line_MHz": 1.13}, "Ge": {"Vzz_1e21_V_per_m2": null}}}, "ground_state": {"method": "r²SCAN", "program": "our DFT code", "energy_above_hull_meV_per_atom": 67, "magnetic_order": "none"}, "notes_on_the_results": {"notes": ["In 10²¹ V/m², Vzz comes out as −1.08 (asymmetry 0.00) at Ge. That isn't given as a value, since it changes much with the k-points.", "By Löwdin's projections, Al's p orbital along the axis of Vzz holds 1.02 electrons, and the two across it 0.77 each on average. These counts move charge from anions to cations, so they compare only between sites with like neighbours, and to about 0.03 electron. In our tests such counts followed large changes of a gradient, but not always those of about 10%.", "At Mg and Ni, a coarser mesh of k-points may change the gradient by up to a quarter, or by 0.04 × 10²¹ V/m² where it is small.", "Where the asymmetry is near 1, Vzz's sign and axis say little."]}, "run_times": {"this_property": ["Our DFT code, r²SCAN single point with electric field gradients (9 atoms, 3,024 k-points): 21 s on 16 vCPUs (AMD EPYC).", "Our DFT code, r²SCAN single point with electric field gradients (9 atoms, 1,600 k-points): 34 s on 4 vCPUs (AMD EPYC).", "Our DFT code, r²SCAN single point (9 atoms, 832 k-points): 30 s on 4 vCPUs (AMD EPYC).", "Together these used 9.9 vCPU-minutes."]}}